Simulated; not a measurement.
{"material": "amorphous Si₆₇La₃₃ oxynitride with 20% N", "family": "silicate, aluminate and oxynitride glasses", "design": {"Al": 0, "Mg": 0, "Sr": 0, "La": 33, "Y": 0, "Sc": 0, "Ta": 0, "Ti": 0, "nitrogen": 20}, "nominal_atomic_percent": {"Si": 25.11, "La": 12.37, "O": 50.02, "N": 12.5}, "method": "A learned potential (a NEP fitted to r²SCAN) cooled 16 melts of about 400 atoms from 3930 K at 7 K/ps in LAMMPS. Anions were kept from pairing in the melts, and any percentage of N in the name is of the anions. The densities and neighbours are the potential's, at 300 K, over the 16 that stayed amorphous. The mean coordination counts the anions around a cation, which lie within 3.2 Å of La and 2.1 Å of Si, or 0.1 Å more for nitrogen. The neighbours are counted in the same way. The rest are means over small cells, which the potential quenched faster. r²SCAN in the DFT code relaxed the atoms without spin, in a cell whose volume the potential had set, and HSE06 was run on the result. A gap lies between a cell's highest filled and lowest empty levels at Γ, so tail and defect states count. The formation energy is from the elements' crystals and O₂ and N₂ molecules, with no correction. The quench is many orders of magnitude faster than any real melt's, and the glass has no hydrogen or pores, so a deposited film may be denser or lighter. This composition may crystallise, unmix or lose nitrogen when it is really melted.", "check_against_measurements": {"summary": "This method's density was compared with 56 measurements on bulk silicate, aluminate and oxynitride glasses, of which 23 were new after the potential's last refit. It was 4% low on average and 11% low at worst, in the only glass with Ta, and a change between two glasses was off by 3.7% (root mean square). Only one glass had Ti, and every one with nitrogen also had Mg, Sr, Sc, Y or La. The number density is the same quantity over the known mean mass, so it has the same errors. No deposited film was compared, and nor was any gap, formation energy or coordination number.", "properties": {"density": {"bar": "met", "least_change_taken_as_resolved": "8%"}, "number density": {"bar": "met", "least_change_taken_as_resolved": "8%"}}}, "density_g_per_cm3": {"mean": 3.996, "standard_error": 0.011}, "atoms_per_nm3": {"mean": 70.786, "standard_error": 0.204}, "mean_coordination": {"mean": 5.035, "standard_error": 0.01}, "formation_energy_ev_per_atom": {"mean": -2.79, "standard_error": 0.005}, "r2scan_gap_ev": {"mean": 3.532, "standard_error": 0.091}, "hse06_gap_ev": {"mean": 4.727, "standard_error": 0.094}, "each_glass_density_g_per_cm3": [4.001, 4.032, 3.985, 4.037, 4.075, 3.999, 3.972, 3.957, 4.018, 3.982, 3.94, 4.006, 3.939, 3.933, 4.005, 4.058], "neighbours": {"La": {"O": {"number": 5.949, "distance_angstrom": 2.577}, "N": {"number": 1.179, "distance_angstrom": 2.718}}, "Si": {"O": {"number": 2.844, "distance_angstrom": 1.646}, "N": {"number": 1.158, "distance_angstrom": 1.715}}}, "small_cells": {"asked": 6, "relaxed": 6, "with_hse06": 6, "whose_relaxation_ended_early": 0, "with_crystalline_order": 0}, "run_times": ["a learned potential's quench at 7 K/ps in LAMMPS, 4 melts to a run, 4 runs (398 to 400 atoms): 3,333 to 3,548 s each on 4 vCPUs (AMD EPYC).", "a learned potential's quench of 6 small cells in LAMMPS (80 atoms): 241 s on 4 vCPUs (AMD EPYC).", "r²SCAN relaxation, 6 runs (80 atoms): 29 to 92 s each on 16 vCPUs (AMD EPYC, Intel Xeon).", "r²SCAN single point, 6 runs (80 atoms): 7 to 10 s each on 16 vCPUs (AMD EPYC).", "HSE06 single point, 6 runs (80 atoms): 14 to 22 s each on 16 vCPUs (AMD EPYC)."]}